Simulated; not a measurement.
{"formula": "Tl2MgRh3F12", "space_group": "R-3m", "property": "Bader charges", "method": {"name": "r²SCAN, with Bader's analysis of the density", "program": "our DFT code", "known_error": "In our tests on over 100 crystals, our DFT code's and VASP's mean charges of an element differed by 0.01 e in the median, and by about 0.3 e at most, in perchlorates, where our DFT code's match a calculation with all the electrons."}, "notes": ["Sites are numbered by element in the order of the structure's list, and are given only where an element's atoms differ by 0.05 e or more.", "A Bader charge is not an oxidation state: in a salt it's usually smaller, and in an alloy it also counts how the atoms share the space.", "Our own script averages the atoms' charges, and gives any maximum of the density on a bond between two like atoms of a non-metal or metalloid to those atoms.", "Electrons between the atoms, as in an electride, count as an atom's unless the density has a maximum there.", "The values leave out spin–orbit coupling.", "The remaining notes are on the crystal's structure and ground state.", "Without a U, r²SCAN can turn an insulating oxide or halide with moments into a metal.", "r²SCAN can give a metal moments that are too large, or that the real one lacks, and can choose the wrong order."], "caution": "The crystal's structure or ground state is in some doubt; see the notes after the results.", "structure": {"cell": {"a": 7.424, "c": 17.914}, "sites": [["Tl", "6c", 0, 0, 0.3391], ["Mg", "3a", 0, 0, 0], ["Rh", "9d", 0.5, 0, 0.5], ["F", "18h", 0.1286, 0.8714, 0.9406], ["F", "18h", 0.1296, 0.8704, 0.1991]], "relaxed_in": "r²SCAN", "starting_structure": "a calculated one from the Alexandria database"}, "values": {"mean_charges_e": {"Tl": 0.91, "Mg": 1.8, "Rh": 1.56, "F": -0.69}, "charges_of_unlike_sites_e": {"F1": -0.74, "F2": -0.64}, "mean_basin_volumes_Å3": {"Tl": 34.1, "Mg": 4.4, "Rh": 12.9, "F": 14.1}}, "ground_state": {"method": "r²SCAN", "program": "our DFT code", "energy_above_hull_meV_per_atom": 51, "magnetic_order": "ferromagnetic", "kind_of_order_is_decided_in_this_method": false}, "notes_on_the_results": {"notes": ["The remaining notes are on the crystal's structure and ground state.", "The magnetic order is undecided, since the lowest states are too close to rank with confidence.", "The ground state's Fermi level lies about 0.1 eV above a gap of about 0.9 eV, with 1 electron between them for every 18 atoms."]}, "run_times": {"this_property": ["Our DFT code, r²SCAN single point with Bader charges (18 atoms, 400 k-points, spin-polarised): 47 s on 16 vCPUs (Intel Xeon)."]}}